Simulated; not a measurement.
{"formula": "Zn4FeSe5", "space_group": "R3m", "property": "effective masses", "method": {"name": "r²SCAN without spin–orbit coupling or phonons, as the bare bands' conductivity masses, averaged over each edge's carriers at 300 K", "program": "The DFT code and BoltzTraP2 26.3.1"}, "notes": ["A carrier's mass is the harmonic mean over directions.", "The distance to the next band is the least at one k-point, among the states within 0.1 eV of the edge.", "The masses are averaged over magnetic domains.", "The moments are held in their order, which a real crystal may have lost at 300 K. Another order, even of nearly the same energy, can halve or double a heavy mass.", "Values are capped at 50 mₑ. A heavier mass is only rough, and the interpolation's noise can make it far too light.", "The magnetic cell is 4 times as large as the crystal's primitive cell. That folds the bands, so the next band can be the same one, brought from another wavevector.", "The remaining notes are on the crystal's structure and ground state.", "r²SCAN can choose the wrong magnetic order, or give one to a crystal that really has none."], "caution": "Some of these results are doubtful; see the notes after them.", "structure": {"cell": {"a": 4.003, "c": 49.154}, "sites": [["Zn", "3a", 0, 0, 0], ["Zn", "3a", 0, 0, 0.2002], ["Zn", "3a", 0, 0, 0.3999], ["Zn", "3a", 0, 0, 0.6001], ["Fe", "3a", 0, 0, 0.7999], ["Se", "3a", 0, 0, 0.0499], ["Se", "3a", 0, 0, 0.2501], ["Se", "3a", 0, 0, 0.45], ["Se", "3a", 0, 0, 0.65], ["Se", "3a", 0, 0, 0.85]], "relaxed_in": "r²SCAN", "starting_structure": "a calculated one from the Alexandria database"}, "values": {"electron_mass_mₑ": 14, "electron_masses_by_direction_mₑ": {"in the ab plane": 9.3, "along c": "over 50"}, "electron_density_of_states_mass_mₑ": 12, "effective_density_of_conduction_states_at_300_K_per_cm3": 1e+21, "distance_to_the_next_conduction_band_of_its_spin_eV": 0.0, "hole_mass_mₑ": 5.4, "hole_masses_by_direction_mₑ": {"in the ab plane": 3.6, "along c": "over 50"}, "hole_density_of_states_mass_mₑ": 3.9, "effective_density_of_valence_states_at_300_K_per_cm3": 1.9e+20, "distance_to_the_next_valence_band_of_its_spin_eV": 0.08}, "ground_state": {"method": "r²SCAN", "program": "dft", "energy_above_hull_meV_per_atom": 30, "magnetic_order": "antiferromagnetic", "kind_of_order_is_decided_in_this_method": false}, "notes_on_the_results": {"notes": ["Electrons: 9.31 mₑ in the ab plane and 840 along c, with a harmonic mean of 13.9. Their density-of-states mass, with all bands and valleys, is 11.9 mₑ. At the edge's own wavevector, the next band of its spin lies 0.06 eV higher. Among the states within 0.1 eV of the edge, that vertical distance falls to zero.", "Holes: 3.60 mₑ in the ab plane and 820 along c, with a harmonic mean of 5.38. Their density-of-states mass, with all bands and valleys, is 3.90 mₑ. At the edge's own wavevector, the next band of its spin lies 0.19 eV lower. Among the states within 0.1 eV of the edge, that vertical distance falls to about 0.08 eV.", "The gap of these bands, 0.74 eV, is well under HSE06's, 2.55, but HSE06 can overstate the gaps of such compounds, so either may be the nearer.", "The remaining notes are on the crystal's structure and ground state.", "The magnetic order is undecided, since the states that were compared may fill their orbitals differently.", "In its magnetic order, a distortion strains the crystal by up to 0.7% and shifts atoms by up to 0.06 Å, which is averaged out in the structure that is given.", "Without a U, the gap in r²SCAN of a compound with moments on an open d shell can be several times too narrow."], "on_the_method": {"known_error": "We have no test on magnets or on bands as narrow as its electrons' and holes', whose masses depend strongly on the functional, and whose real carriers often hop as small polarons."}}, "run_times": {"this_property": ["r²SCAN single point with band energies, 6 runs (40 atoms, 128 k-points, spin-polarised): from 3.4 min (bands at 19 k-points) to 16 min (bands at 320 k-points) on 16 vCPUs (AMD EPYC), summing to 50 min.", "BoltzTraP2, band interpolation and Boltzmann transport (40 atoms, 14 bands, 146 irreducible k-points): 4 s on 4 vCPUs (AMD EPYC).", "Together these used 13 vCPU-hours."]}}